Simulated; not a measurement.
{"material": "amorphous In₂₀As₈Te₇₂", "nominal_atomic_percent": {"As": 8.0, "In": 20.0, "Te": 72.0}, "how_its_cells_were_made": "A learned potential (a NEP) cooled 6 melts of about 100 atoms (starting temperature 1200 K) at 0.7 K/ps, under 0.3 GPa, and another, PET-MAD, annealed them. VASP, in r²SCAN+rVV10 without spin, then relaxed each glass's atoms and volume at 0 K. The melts were cooled under a load, which was chosen to bring six trial glasses near their measured densities. So fast a quench leaves more disorder than a real glass has, and the composition may really crystallise or unmix.", "cells": 6, "density": {"method": "The volume that VASP's r²SCAN+rVV10 gave after the learned potential's quench.", "known_error": "It was about 4% under the measured density in 32 chalcogenide glasses and films.", "g_per_cm3": 5.72}, "thermal_conductivity": {"method": "Calculated by the harmonic theory of Allen and Feldman, in r²SCAN+rVV10 without spin, by our plane-wave PAW DFT code. That relaxed each cell's atoms again at its volume, to 0.003 eV/Å, and found its force constants by perturbation theory, at 300 eV and Γ. They were interpolated to 4×4×4 wavevectors, with the long-ranged forces of the Born charges. Those forces are left out in cells 3 and 6, where the filled and empty levels at that k-point, which may be a defect's, lie within 0.5 eV, and the levels there are smeared by 0.05 eV. A mode's diffusivity sums its couplings to the others by the heat flux, and we gave that sum's delta function a Gaussian's standard deviation of 0.27 to 0.28 meV, which is four spacings of the lower half of the modes. The modes have Bose–Einstein statistics, and the structure is frozen at every temperature. Anharmonicity, the long free paths of sound waves, any electrons' heat and a film's interfaces are left out.", "known_error": "It usually reads low, and it failed its check on changes. For about 35 chalcogenide glasses and films at room temperature, it gave a median of about 0.75 of the measured value, and 0.6 to 1.15 for eight in ten. Most bulk selenides read about 0.7, as did Ge₂Sb₂Te₅, the best-measured film, while one laboratory's films and two Te-rich glasses mostly read high. It followed the changes among bulk Ge–Ga–Se glasses, but among like tellurides it did worse than assuming none. Other temperatures are unchecked, and many such glasses soften or crystallise below 600 K.", "numerical_tests": "In tests on about ten chalcogenide cells, another k-point moved the value at 300 K by up to 4%, and the recommended 500 eV by about 1% at most. Leaving out the Born charges' forces lowered it by 2 to 6%. VASP's force constants, with our own sum, gave 7% more in one cell. Twice the atoms moved GeSe₂'s by −1 ± 3%.", "cautions": ["Some of these results are doubtful; see the notes after them."], "at_300_k_w_per_m_k": 0.135, "its_standard_error_over_the_cells": 0.003, "by_cell_at_300_k_w_per_m_k": {"1": 0.138, "2": 0.131, "3": 0.145, "4": 0.131, "5": 0.137, "6": 0.128}, "thermal_diffusivity_at_300_k_mm2_per_s": 0.117, "by_temperature_w_per_m_k": {"100 K": 0.127, "150 K": 0.132, "200 K": 0.134, "250 K": 0.135, "300 K": 0.135, "400 K": 0.136, "500 K": 0.136, "600 K": 0.136}, "notes_on_the_results": {"cautions": ["In cell 3, some interpolated modes away from Γ are imaginary, and are left out."]}}, "minimum_thermal_conductivity": {"method": "Cahill and Pohl's formula, for comparison, with the speeds of sound from Voigt's averages of VASP's r²SCAN+rVV10 elastic constants. For those a learned potential proposed how the ions follow a strain.", "known_error": "It reads high. For about 35 chalcogenides, the value at 300 K was a median 1.3 times the measured one, and 1.1 to 2.1 for eight in ten. Such cells' Young's moduli average about 14% under the measured ones, so the speeds are probably a little low.", "longitudinal_and_transverse_speeds_km_per_s": [2.29, 1.23], "at_300_k_w_per_m_k": 0.24, "at_high_temperature_w_per_m_k": 0.25}, "thermodynamics": {"method": "Our harmonic sums over the same r²SCAN+rVV10 modes of our DFT code, at constant volume.", "known_error": "They weren't checked against measurements. They leave out anharmonicity, expansion, the glass transition and the configurational entropy.", "heat_capacity_j_per_g_k": {"100 K": 0.172, "150 K": 0.189, "200 K": 0.196, "250 K": 0.2, "300 K": 0.202, "400 K": 0.204, "500 K": 0.205, "600 K": 0.205}, "vibrational_entropy_at_300_k_j_per_k_and_mole_of_atoms": 49.4, "zero_point_energy_mev_per_atom": 17.9}, "vibrations": {"method": "Our sums over the same harmonic r²SCAN+rVV10 modes and Allen–Feldman diffusivities of our DFT code, with the cells pooled. A participation ratio is 1 where all atoms share a mode's energy equally.", "known_error": "They weren't checked against measurements. In four cells of various glasses, VASP's wavenumbers agreed within about 5 cm⁻¹ (root mean square). So small a cell describes the lowest band poorly, and overstates a localised mode's participation ratio.", "columns": ["per cent of the modes", "their mean diffusivity in mm²/s", "per cent of the conductivity at 300 K", "their mean participation ratio at Γ", "per cent of the infrared intensity at Γ, by the Born charges of cells 1, 2, 4 and 5"], "by_wavenumber_per_cm": {"0 to 20": [3.4, 0.458, 13.7, 0.41, 1.0], "20 to 40": [12.9, 0.256, 28.8, 0.5, 5.0], "40 to 60": [17.6, 0.174, 26.7, 0.5, 10.1], "60 to 80": [14.2, 0.117, 14.5, 0.4, 11.9], "80 to 100": [8.0, 0.066, 4.5, 0.25, 9.4], "100 to 120": [8.8, 0.052, 3.9, 0.23, 12.6], "120 to 140": [8.1, 0.038, 2.6, 0.19, 13.5], "140 to 160": [10.1, 0.033, 2.8, 0.19, 18.0], "160 to 180": [9.3, 0.026, 2.0, 0.15, 11.7], "180 to 200": [5.7, 0.011, 0.5, 0.07, 5.6], "200 to 220": [1.7, 0.003, 0.0, 0.03, 1.1], "220 to 240": [0.2, 0.0, 0.0, 0.02, 0.1]}}, "dielectric_response": {"method": "Perturbation theory in r²SCAN+rVV10 by our DFT code, on one shifted k-point, with the ions' part from the harmonic modes at Γ. One soft mode can dominate that part in a cell, so these are medians over cells 1, 2, 4 and 5.", "known_error": "These weren't checked against measurements, and defect levels in a quenched cell's gap can inflate them. In 99 chalcogenide cells the electronic constant was a median 6% above that of a method in VASP, and the static one 9%. In cells 1, 2, 4 and 5, the program warned that the k-points may be too few for this response.", "electronic_dielectric_constant": 15.8, "static_dielectric_constant": 32.8, "mean_born_charges_e": {"As": 1.36, "In": 2.98, "Te": -0.98}}, "run_times": ["r²SCAN+rVV10 relaxation, perturbation theory with a field and Allen–Feldman sums in our DFT code, 4 runs (100 atoms): 3,046 to 4,311 s each on 16 vCPUs (AMD EPYC).", "r²SCAN+rVV10 relaxation, perturbation theory and Allen–Feldman sums in our DFT code, 2 runs (100 atoms): 3,165 to 3,383 s each on 16 vCPUs (AMD EPYC)."]}